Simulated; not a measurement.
{"formula": "Ba2SrPd2", "space_group": "Immm", "property": "electric field gradients and quadrupole couplings", "method": {"name": "r²SCAN", "program": "our DFT code", "known_error": "In our tests on 74 crystals, 83 quadrupole couplings of various elements lay typically 10% from the measured ones, and within 25% four times in five, though small ones can be far off."}, "notes": ["The gradients are for atoms at rest. Vzz is the tensor's principal value of largest size. A coupling is the size of eQVzz/h, for the isotope's tabulated quadrupole moment Q (Stone, IAEA, INDC(NDS)-0833, 2021).", "The gradient at Pd is what is left of large parts that cancel. In our repeats of gradients over 0.3 × 10²¹ V/m² that passed our other checks, our DFT code's and VASP's sizes differed by over a quarter at 3 of 36 sites of Pd and 12 of 55 of Pt."], "caution": "Some of these results are doubtful; see the notes after them.", "values": {"sites": {"Ba": {"Vzz_1e21_V_per_m2": 1.96, "asymmetry": 0.66, "Vzz_axis": "along b", "isotope": "137Ba", "quadrupole_coupling_size_MHz": 11.2, "highest_NQR_line_MHz": 5.99}, "Sr": {"Vzz_1e21_V_per_m2": 10.7, "asymmetry": 0.19, "isotope": "87Sr", "quadrupole_coupling_size_MHz": 78.9, "highest_NQR_line_MHz": 13.1}, "Pd": {"Vzz_1e21_V_per_m2": 7.05, "asymmetry": 0.91, "isotope": "105Pd", "quadrupole_coupling_size_MHz": 112, "highest_NQR_line_MHz": 30.2}}}, "structure": {"cell": {"a": 4.342, "b": 7.386, "c": 11.045}, "sites": [["Ba", "4i", 0, 0, 0.3192], ["Sr", "2b", 0, 0.5, 0.5], ["Pd", "4g", 0, 0.31, 0]], "relaxed_in": "r²SCAN", "starting_structure": "a calculated one from the Alexandria database"}, "ground_state": {"method": "r²SCAN", "program": "our DFT code", "energy_above_hull_meV_per_atom": 60, "magnetic_order": "none"}, "notes_on_the_results": {"notes": ["At Sr and Pd, a coarser mesh of k-points may change the gradient by up to a quarter, or by 0.04 × 10²¹ V/m² where it is small.", "Where the asymmetry is near 1, Vzz's sign and axis say little."]}, "run_times": {"this_property": ["Our DFT code, r²SCAN single point with electric field gradients (5 atoms, 2,304 k-points): 8 s on 16 vCPUs (AMD EPYC).", "Our DFT code, r²SCAN single point with electric field gradients (5 atoms, 1,080 k-points): 37 s on 4 vCPUs (Intel Xeon).", "Together these used 4.6 vCPU-minutes."]}}